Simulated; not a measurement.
{"formula": "ScH2I3", "space_group": "P6_3/mmc", "property": "spin–orbit splittings at the band edges", "method": {"name": "r²SCAN with spin–orbit coupling", "program": "dft", "known_error": "In our tests on 11 semiconductors with no atom heavier than tellurium, r²SCAN's split-off energies were typically 5% under the measured ones (in Carrier and Wei, arXiv:cond-mat/0403409), while its gaps are usually too narrow, and its spin splittings have had only one test against measurement (Sakano et al., arXiv:1205.3005)."}, "notes": ["The bands, and so the gap, were made self-consistent with spin–orbit coupling, with no atom moved.", "The crystal has an inversion, which with time reversal keeps every level twofold, so no band's spins are split.", "The remaining notes are on the crystal's structure and ground state.", "The gap of a halide in r²SCAN+rVV10 is typically 25 to 35% too narrow, by our tests."], "values": {"r²SCAN_gap_without_the_coupling_eV": 1.32, "r²SCAN_gap_with_the_coupling_eV": 1.31, "valence_top_at": "Γ", "conduction_bottom_at": "Γ", "valence_spin_splitting_meV": 0, "valence_spin_splitting_coefficient_α_eV_Å": 0, "conduction_spin_splitting_meV": 0, "conduction_spin_splitting_coefficient_α_eV_Å": 0}, "structure": {"cell": {"a": 8.108, "c": 6.991}, "sites": [["Sc", "2a", 0, 0, 0], ["H", "4f", "1/3", "2/3", 0.1967], ["I", "6h", 0.8369, 0.6738, 0.25]], "relaxed_in": "r²SCAN+rVV10", "starting_structure": "a calculated one from the Alexandria database"}, "ground_state": {"method": "r²SCAN+rVV10", "program": "dft", "energy_above_hull_meV_per_atom": 50, "magnetic_order": "none"}, "notes_on_the_results": {"notes": ["Without the coupling, neither edge is a threefold level that lies clear of the other bands, so no split-off energy is given."]}, "run_times": {"this_property": ["r²SCAN single point, 2 runs (12 atoms): 11 s (36 k-points) and 12 s (150 k-points) on 4 vCPUs (Intel Xeon).", "r²SCAN single point with band energies, 2 runs (12 atoms, 36 k-points): 10 s (bands at 3 k-points) and 22 s (bands at 40 k-points) on 4 vCPUs (Intel Xeon).", "r²SCAN+SOC single point with band energies (12 atoms, 36 k-points, with a search for the band edges over many further k-points): 6 s on 16 vCPUs (AMD EPYC).", "Together these used 5.3 vCPU-minutes."]}}